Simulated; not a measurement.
{"formula": "Sr3Ag4Au2", "space_group": "C2/m", "property": "Bader charges", "method": {"name": "r²SCAN, with Bader's analysis of the density", "program": "our DFT code", "known_error": "In our tests on over 100 crystals, our DFT code's and VASP's mean charges of an element differed by 0.01 e in the median, and by about 0.3 e at most, in perchlorates, where our DFT code's match a calculation with all the electrons."}, "notes": ["A Bader charge is not an oxidation state: in a salt it's usually smaller, and in an alloy it also counts how the atoms share the space.", "Our own script averages the atoms' charges, and gives any maximum of the density on a bond between two like atoms of a non-metal or metalloid to those atoms.", "Electrons between the atoms, as in an electride, count as an atom's unless the density has a maximum there.", "The values leave out spin–orbit coupling."], "structure": {"cell": {"a": 11.5, "b": 4.743, "c": 9.162, "beta": 110.3}, "sites": [["Sr", "2a", 0, 0, 0], ["Sr", "4i", 0.3277, 0, 0.3409], ["Ag", "4i", 0.0446, 0, 0.3804], ["Ag", "4i", 0.2748, 0, 0.9417], ["Au", "4i", 0.3939, 0, 0.7269]], "relaxed_in": "r²SCAN", "starting_structure": "a calculated one from the Alexandria database"}, "values": {"mean_charges_e": {"Sr": 1.42, "Ag": -0.55, "Au": -1.02}, "mean_basin_volumes_Å3": {"Sr": 19.9, "Ag": 27.6, "Au": 32.2}}, "ground_state": {"method": "r²SCAN", "program": "our DFT code", "energy_above_hull_meV_per_atom": 14, "magnetic_order": "none"}, "run_times": {"this_property": ["Our DFT code, r²SCAN single point with Bader charges (9 atoms, 480 k-points): 11 s on 16 vCPUs (AMD EPYC)."]}}